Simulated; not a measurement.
{"formula": "Sr6CdZr(BO3)6", "space_group": "R-3", "property": "phonon spectrum", "method": {"name": "harmonic phonons by finite displacements in r²SCAN", "program": "The DFT code for the forces and phonopy 4.13 for the interpolation, with our own scripts for the force constants and sums", "known_error": "In our tests of r²SCAN on insulators without moments, the highest optical frequency at Γ, without any longitudinal shift, was typically 1.3% from the measured one (91 crystals) and the entropy at 298 K 1.2% (62), with nine in ten within about 6 and 4%, but one soft polar mode was 30% too low."}, "notes": ["The force constants are from frozen waves at 4 distinct wavevectors, on a superlattice that is at least 15 Å across.", "The LO–TO splitting is from Born charges and ε∞ found by perturbation theory with r²SCAN.", "The optical frequencies at Γ are without the shift of the longitudinal modes.", "The sums over the modes are given whether or not the crystal survives to each temperature, and leave out anharmonicity and thermal expansion.", "An instability between the calculated wavevectors could be missed, as could a weak one to a uniform strain.", "The Debye temperature is that of a Debye spectrum with the same mean frequency, and can lie far from the usual one, which rests on the sound waves.", "The dispersion's lines are in the reciprocal axes of the conventional cell, and run from Γ up to the wave that doubles the primitive cell. A point with * is interpolated, which is least sure for the lowest branches, and can make a real mode imaginary. At ζ = 0 the longitudinal modes have their shift for that direction. Only the lowest and the highest modes are listed, and … stands for the rest.", "Wavevectors q are in the reciprocal axes of the conventional cell. After ≡ comes the shortest equivalent one.", "The remaining notes are on the crystal's structure and ground state.", "The gap in r²SCAN is typically 20 to 30% too narrow, by our tests."], "structure": {"cell": {"a": 12.232, "c": 9.343}, "sites": [["Sr", "18f", 0.0346, 0.4669, 0.3131], ["Cd", "3a", 0, 0, 0], ["Zr", "3b", 0, 0, 0.5], ["B", "18f", 0.0602, 0.1954, 0.2358], ["O", "18f", 0.0087, 0.265, 0.188], ["O", "18f", 0.0315, 0.8667, 0.1527], ["O", "18f", 0.0456, 0.1605, 0.381]], "relaxed_in": "r²SCAN", "starting_structure": "a calculated one from the Materials Cloud three-dimensional crystals database, as copied in the data set Massive Atomic Diversity"}, "values": {"has_imaginary_modes": false, "highest_frequency_cm-1": 1373, "optical_frequencies_at_gamma_cm-1": [81, 86, 86, 90, 97, 97, 97, 101, 101, 105, 128, 128, 135, 135, 136, 140, 145, 148, 151, 151, 158, 158, 172, 172, 174, 174, 178, 195, 195, 198, 207, 207, 213, 227, 232, 232, 237, 239, 239, 253, 254, 254, 259, 259, 260, 282, 282, 302, 302, 329, 331, 331, 349, 359, 359, 367, 375, 569, 571, 571, 572, 572, 575, 616, 624, 624, 629, 629, 636, 732, 732, 739, 750, 750, 754, 926, 933, 933, 937, 937, 959, 1158, 1163, 1163, 1197, 1197, 1277, 1312, 1312, 1324, 1324, 1329, 1340], "highest_longitudinal_frequency_at_gamma_cm-1": 1373, "frequencies_at_zone_boundary_cm-1": {"q = (1/2, 0, 1/2)": [58, 66, 68, 72, 80, 86, 89, 92, 98, 102, 105, 106, 108, 119, 124, 131, 135, 135, 138, 143, 145, 147, 148, 154, 161, 169, 170, 176, 180, 185, 189, 193, 198, 203, 210, 218, 227, 232, 235, 235, 239, 243, 246, 259, 262, 264, 265, 276, 280, 289, 295, 308, 320, 343, 347, 350, 360, 367, 377, 398, 566, 571, 572, 574, 575, 578, 616, 621, 625, 627, 630, 642, 732, 736, 740, 750, 753, 754, 929, 933, 936, 937, 937, 959, 1169, 1171, 1185, 1188, 1210, 1276, 1309, 1323, 1330, 1332, 1344, 1354], "q = (0, 0, 3/2) ≡ (0, 1, 1/2)": [59, 59, 77, 77, 79, 79, 92, 92, 96, 97, 97, 101, 111, 111, 124, 124, 132, 133, 142, 142, 144, 144, 150, 164, 165, 165, 176, 176, 179, 187, 200, 203, 203, 204, 204, 221, 224, 225, 225, 232, 238, 238, 250, 258, 258, 262, 262, 278, 278, 308, 309, 309, 318, 338, 347, 347, 359, 359, 385, 393, 571, 571, 574, 574, 575, 584, 620, 620, 623, 623, 624, 646, 733, 733, 742, 753, 754, 754, 928, 934, 934, 938, 938, 959, 1176, 1176, 1176, 1177, 1177, 1274, 1311, 1311, 1321, 1343, 1362, 1362], "q = (0, 1/2, 1) ≡ (1/2, 1/2, 0)": [62, 71, 76, 77, 78, 82, 84, 94, 97, 99, 102, 105, 107, 113, 123, 125, 130, 132, 140, 142, 148, 149, 152, 153, 160, 160, 166, 173, 184, 190, 195, 195, 203, 208, 209, 221, 226, 230, 230, 234, 237, 242, 249, 253, 265, 269, 269, 283, 284, 293, 296, 301, 317, 339, 340, 347, 362, 368, 388, 394, 568, 569, 572, 574, 575, 581, 621, 622, 624, 624, 629, 643, 732, 735, 742, 752, 753, 757, 928, 934, 935, 937, 938, 957, 1164, 1166, 1172, 1179, 1189, 1288, 1314, 1314, 1316, 1343, 1354, 1363]}, "dispersion_cm-1": {"(ζ, 0, 0)": {"ζ = 0": [0, 0, 0, 81, 86, 90, 91, 97, 97, 97, 101, 102, 105, 128, 128, 135, 136, 140, 143, "…", 1312, 1324, 1324, 1329, 1340, 1373], "ζ = 3/4*": [59, 72, 76, 79, 81, 87, 88, 92, 97, 100, 101, 102, 108, 112, 116, "…", 1314, 1316, 1347, 1351, 1362], "ζ = 3/2": [62, 71, 76, 77, 78, 82, 84, 94, 97, 99, 103, 105, 107, 113, 123, "…", 1314, 1314, 1316, 1343, 1354, 1363]}, "(ζ, ζ, 0)": {"ζ = 0": [0, 0, 0, 81, 86, 90, 91, 97, 97, 97, 101, 102, 105, 128, 128, 135, 136, 140, 143, "…", 1312, 1324, 1324, 1329, 1340, 1373], "ζ = 1/3*": [48, 53, 76, 78, 83, 86, 89, 92, 93, 100, 102, 105, 107, 112, 119, "…", 1316, 1318, 1340, 1349, 1367], "ζ = 1/2": [62, 71, 76, 77, 78, 82, 84, 94, 97, 99, 103, 105, 107, 113, 123, "…", 1314, 1314, 1316, 1343, 1354, 1363]}, "(0, 0, ζ)": {"ζ = 0": [0, 0, 0, 84, 86, 86, 90, 97, 97, 97, 101, 101, 109, 128, 128, 135, 135, 136, 145, 148, 151, 151, 154, "…", 1290, 1312, 1312, 1324, 1324, 1329, 1341], "ζ = 3/4*": [72, 72, 77, 77, 77, 81, 87, 89, 89, 101, 101, 102, 116, 116, 126, 133, 133, 135, 144, 144, 145, 146, "…", 1305, 1311, 1311, 1314, 1348, 1348, 1352], "ζ = 3/2": [59, 59, 77, 77, 79, 79, 92, 92, 96, 97, 97, 101, 111, 111, 124, 124, 132, 133, 142, 142, 144, 144, 150, "…", 1274, 1311, 1311, 1321, 1343, 1362, 1362]}}, "density_of_states": {"bin_width_cm-1": 100, "percent_of_modes": [10, 24, 19, 10, 0, 6, 6, 6, 0, 6, 0, 5, 1, 6]}, "mean_frequency_cm-1": 462, "mean_frequency_by_element_cm-1": {"Sr": 131, "Cd": 123, "Zr": 240, "B": 892, "O": 461}, "debye_temperature_of_the_mean_frequency_K": 887, "widest_gap_cm-1": 199, "branch_groups": [{"branches": 52, "range_cm-1": [0, 309], "kinetic_energy_percent": {"O": 51, "Sr": 34}}, {"branches": 8, "range_cm-1": [317, 425], "kinetic_energy_percent": {"O": 79, "Zr": 11}}, {"branches": 6, "range_cm-1": [566, 584], "kinetic_energy_percent": {"O": 91}}, {"branches": 6, "range_cm-1": [616, 647], "kinetic_energy_percent": {"O": 87, "B": 11}}, {"branches": 6, "range_cm-1": [731, 757], "kinetic_energy_percent": {"B": 77, "O": 23}}, {"branches": 5, "range_cm-1": [926, 938], "kinetic_energy_percent": {"O": 98}}, {"branches": 1, "range_cm-1": [957, 959], "kinetic_energy_percent": {"O": 99}}, {"branches": 12, "range_cm-1": [1158, 1373], "kinetic_energy_percent": {"B": 73, "O": 27}}], "zero_point_energy_meV_per_atom": 86.0, "vibrational_free_energy_meV_per_atom": {"50 K": 86, "100 K": 84, "200 K": 74, "298 K": 57, "600 K": -28, "1000 K": -193}, "vibrational_entropy_J_per_K_mol_atoms": {"50 K": 1.6, "100 K": 5.7, "200 K": 13.6, "298 K": 19.8, "600 K": 33.5, "1000 K": 45.1}, "isochoric_heat_capacity_J_per_K_mol_atoms": {"50 K": 3.6, "100 K": 8.6, "200 K": 14.1, "298 K": 17.1, "600 K": 21.6, "1000 K": 23.5}, "isochoric_specific_heat_at_298_K_J_per_g_K": 0.506, "mean_on_site_force_constant_N_per_m": {"Sr": 111, "Cd": 126, "Zr": 419, "B": 612, "O": 298}, "rms_displacement_along_one_axis_at_298_K_Å": {"Sr": 0.092, "Cd": 0.085, "Zr": 0.069, "B": 0.082, "O": 0.099}, "rms_displacement_along_one_axis_at_0_K_Å": {"Sr": 0.042, "Cd": 0.038, "Zr": 0.033, "B": 0.054, "O": 0.061}, "rms_displacement_by_axis_at_298_K_Å": {"Sr": {"c": 0.09, "perpendicular to c": 0.093}, "Cd": {"c": 0.081, "perpendicular to c": 0.086}, "Zr": {"c": 0.064, "perpendicular to c": 0.071}, "B": {"c": 0.082, "perpendicular to c": 0.082}, "O": {"c": 0.094, "perpendicular to c": 0.102}}}, "ground_state": {"method": "r²SCAN", "program": "dft", "energy_above_hull_meV_per_atom": 0, "magnetic_order": "none"}, "notes_on_the_results": {"notes": ["The zone's boundary is listed only where a wave doubles the cell. The softest mode there has 64% of its kinetic energy on Sr, 19% on O and 13% on Zr. Sr moves furthest."]}, "run_times": {"this_property": ["r²SCAN single point (32 atoms, 32 k-points): 22 s on 4 vCPUs (AMD EPYC).", "r²SCAN single point, 149 runs: from 6 s (32 atoms, 32 k-points) to 29 s (64 atoms, 16 k-points) on 16 vCPUs, summing to 50 min.", "r²SCAN DFPT permittivity and Born charges with their ground state (32 atoms, 3×3×3 k-mesh, further k-points of its own for the field's response): 18 s on 16 vCPUs (AMD EPYC).", "phonopy, phonon spectrum and thermal properties from given force constants (32 atoms): 9 s on 4 vCPUs (AMD EPYC).", "phonopy, phonon density of states from given force constants (32 atoms): 5 s on 4 vCPUs (AMD EPYC).", "phonopy, phonon dispersion from given force constants (32 atoms): 2 s on 4 vCPUs (AMD EPYC).", "Together these used 13 vCPU-hours."]}}